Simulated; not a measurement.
{"formula": "Sn3GeO8", "space_group": "Immm", "property": "point defect", "of": {"defect": "Al on Ge's site"}, "method": {"name": "HSE06 supercell at one k-point, with the atoms relaxed from where r²SCAN left them after a search in PBEsol, and corrected for its size, with r²SCAN's changes of energy in a larger supercell of 252 atoms", "program": "VASP 6.6.1, with our DFT code for the band gap and the permittivities, and pydefect 0.10.1 for the correction", "known_error": "Only two deep acceptors' levels were checked, which were 0.06 and 0.13 eV deeper than measured; it binds localised holes less deeply than our study in r²SCAN, by up to 2 eV in the widest gaps; those tests had no larger supercell and no relaxation in the hybrid."}, "notes": ["Charges from +1 to −1 were calculated, in a supercell of 96 atoms whose images lie 11.2 Å apart. There, at one mean-value k-point, away from Γ, VASP relaxed eleven defect structures with PBEsol, and then, with r²SCAN, the best at each charge that the defect held. A relaxation stops, often at its first step in the second functional, once it is predicted to gain under 4 meV more in the first or 8 meV in the second, and that gain is counted. One that runs out of steps may have up to 50 meV left. The size correction (after Kumagai and Oba) uses a static permittivity of 10.2 to 13.8 by axis.", "This Al has no valence electron left to give once the defect's charge is −1, so at +1 the further holes are on the host's atoms, some of which may have formed a new bond. Only the nearest neighbours are listed, so longer bonds may be left out.", "The remaining notes are on the crystal's structure and ground state.", "The gap of an oxide of Zn, Cd, In or tetravalent Sn in r²SCAN is often half the real one."], "caution": "Some of these results are doubtful; see the notes after them.", "values": {"host_band_gap_eV": 2.89, "stable_charges": null, "transition_levels": [{"charges": "+1/0", "above_valence_band_eV": null, "below_conduction_band_eV": null}, {"charges": "0/-1", "above_valence_band_eV": null, "below_conduction_band_eV": null}]}, "structure": {"cell": {"a": 6.239, "b": 6.609, "c": 6.627}, "sites": [["Sn", "2a", 0, 0, 0], ["Sn", "4f", 0.2494, 0.5, 0], ["Ge", "2b", 0, 0.5, 0.5], ["O", "4g", 0, 0.3028, 0], ["O", "4h", 0, 0.2028, 0.5], ["O", "8m", 0.2675, 0, 0.1874]], "relaxed_in": "r²SCAN", "starting_structure": "an ordered model of a disordered alloy, made by putting other elements into a structure from the Materials Project or the Crystallography Open Database and relaxing it with the learned potential PET-OMat"}, "ground_state": {"method": "r²SCAN", "program": "our DFT code", "energy_above_hull_meV_per_atom": 35, "magnetic_order": "none"}, "notes_on_the_results": {"notes": ["VASP then relaxed the perfect cell and four of the defect's structures in HSE06, on the same lattice. The perfect cell's atoms moved by up to 0.01 Å, which gained 0.01 eV, and the defect's structures were given the same moves beforehand. The valence-band top is the perfect cell's highest level, moved by r²SCAN's step from its k-point to the true top. The gap of 2.89 eV is HSE06's by our DFT code on r²SCAN's structure, plus the 0.02 eV by which relaxing widened it at the cell's k-point. These values leave out spin–orbit coupling, which hardly changes the ground state's gap.", "With r²SCAN, VASP also relaxed the states that are stable or nearly so in a larger supercell, of 252 atoms whose images lie 14.6 Å apart, and corrected them likewise. That changed their energies by +0.03 eV at 0 and −0.02 eV at −1. HSE06 wasn't run in that cell, and its energies at those charges are given the same changes.", "As the Fermi level rises through the gap, the defect's charge seems to go from +1 to 0, then −1. (+1/0) isn't settled: at a charge of 0, the study in r²SCAN, with self-interaction taken out, traps its hole, and the hybrid binds it less than that study does, and by under 0.6 eV if at all, starting from a structure from that study. The charge of +1 may not be stable at all, since the state at a charge of 0 may lie lower. (0/−1) isn't settled: at a charge of 0, the study in r²SCAN, with self-interaction taken out, traps its hole, and the hybrid binds it less than that study does, and by under 0.6 eV if at all, starting from a structure from that study. Whatever that state's energy, the charges +1 and −1 cross 0.34 eV above the valence-band top and 2.56 eV below the conduction-band bottom, so the acceptor level is at least that deep.", "Counting from the valence-band top, the study from r²SCAN's energies, in HSE06's gap of 2.87 eV on r²SCAN's structure, has (0/−1) at 0.86 eV. That study's energy at a charge of 0 isn't plain r²SCAN's, whose self-interaction tends to spread a carrier. The trapped hole's energy is taken from its orbital, as calculated in the same structure without that carrier.", "At a charge of −1, it has 6 O at 1.93 to 2.00 Å, where Ge had 6 O at 1.91 to 1.97 Å. At a charge of +1, it has 6 O at 1.81 to 2.01 Å, where Ge had 6 O at 1.91 to 1.97 Å, and lies 0.3 Å off the site, and one O atom has moved 0.9 Å off its site.", "The defect's own relaxation in HSE06 gained 0.06 eV at +1 and 0.01 eV at −1. With self-interaction taken out, the study in r²SCAN traps a hole 0.86 eV from the valence-band top, at a charge of 0. Methods can differ by half an eV or more on such a carrier, even on one structure.", "These further numbers aren't settled. A state at a charge of 0 isn't counted, since a carrier is bound less than in r²SCAN with its self-interaction taken out. If it is counted, then by HSE06's own states, at +1, 0 and −1, (+1/0) lies 0.15 eV above the valence-band top, and (0/−1) lies 0.52 eV above the valence-band top.", "No starting structure put a second hole into the first one's distortion, so a state with two may lie lower than any here, which would deepen its level or add one.", "HSE06 often makes so wide a gap too narrow, by a few tenths of an eV or, in the widest, by over 2 eV, so levels may lie further from one edge or both than is given, and one just inside the true gap may be missed."]}, "run_times": {"this_property": ["Our DFT code, r²SCAN single point (12 atoms, 4×4×4 k-mesh): 4 s on 4 vCPUs (AMD EPYC).", "Our DFT code, HSE06 single point (12 atoms, 4×4×4 k-mesh): 16 s on 16 vCPUs (AMD EPYC).", "Our DFT code, r²SCAN single point with band energies (12 atoms, 5×5×5 k-mesh, bands at 4 k-points): 7 s on 4 vCPUs (AMD EPYC).", "Our DFT code, r²SCAN DFPT Γ-point phonons, permittivity and Born charges with their ground state (12 atoms, 108 k-points, further k-points of its own for the field's response): 29 s on 16 vCPUs (AMD EPYC).", "pydefect, finite-size charge corrections, 20 runs: 2 to 4 s each on 4 vCPUs, summing to 48 s.", "Its runs, timed or not, include those on the perfect crystal, and the semilocal search for the defect's structures."]}}